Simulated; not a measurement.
{"formula": "V4OF11", "space_group": "C2", "property": "orbital make-up of the electronic states", "method": {"name": "r²SCAN+U (U = 1 eV on V), with Löwdin's projections of the states", "program": "our DFT code", "known_error": "In our tests on eleven compounds of Cr to Ni, VASP's U, which acts on other orbitals than our DFT code's, gave the d states 1 to 9 points more of the valence edge, in one made the lowest empty state another band's, and moved the d states' centre up by up to 0.4 eV and the anion's p down by up to 0.6 in the five where those were compared, while another choice of orbitals often changes a share by 10 to 60% of itself."}, "notes": ["Our DFT code projects the states on free atoms' orbitals, made orthogonal by Löwdin's method, and our own script averages over energy, so counts and shares are approximate.", "A shell's centre is the mean energy of the middle 80% of its filled states, over all its element's atoms, and its marks are the means around their 10% and 90% points. Its count includes its share of the bonds, so a formally empty shell has one too.", "What a shell has below the lowest energy that is counted, as in the 2s bands of N, O and F, is left out, so its count can be short.", "Energies are from the valence-band top, and states are counted down to −12 eV. A shell may have gaps between its marks, so its centre is a mean and needn't be a level. Weight in a distant band can pull a mark far out, and the centre too.", "The U lowers the filled states of the shell that it acts on and raises the empty ones, so these figures depend on its size.", "The shares of the highest filled and the lowest empty state are means over any states that are degenerate with them. Those within 0.3 eV can differ, since a flatter band nearby can outweigh that state.", "The rest of the states lies in shells that aren't named, such as most elements' outer s, or in no orbital, as between the atoms. Most metals' empty p shells aren't projected on, so their neighbours' counts and shares take in part of that weight.", "The remaining notes are on the crystal's structure and ground state.", "In our tests on five chlorides and bromides, the gap in r²SCAN with a U was up to 1.5 eV too narrow. We have tested no fluoride, whose gap may be several eV too narrow.", "r²SCAN+U can choose the wrong magnetic order, or give one to a crystal that really has none."], "caution": "The crystal's structure or ground state is in some doubt; see the notes after the results.", "values": {"filled_shells": {"V 3d": {"electrons_per_atom": 2.9, "centre_eV": -3.03, "lower_mark_eV": -6.8, "upper_mark_eV": -0.3}, "O 2p": {"electrons_per_atom": 4.6, "centre_eV": -4.2, "lower_mark_eV": -6.2, "upper_mark_eV": -3.2}, "F 2p": {"electrons_per_atom": 5.6, "centre_eV": -5.19, "lower_mark_eV": -6.8, "upper_mark_eV": -3.9}}, "shares_within_0.3_eV_of_the_valence_band_top_percent": {"V 3d": 79, "F 2p": 19, "the rest": 2}, "shares_within_0.3_eV_of_the_conduction_band_bottom_percent": {"V 3d": 86, "F 2p": 9, "O 2p": 3, "the rest": 1}, "shares_of_the_highest_filled_state_percent": {"V 3d": 78, "F 2p": 20, "the rest": 3}, "shares_of_the_lowest_empty_state_percent": {"V 3d": 89, "F 2p": 8, "O 2p": 3, "the rest": 1}, "other_spins_edge_below_the_valence_band_top_eV": 0.34, "other_spins_edge_above_the_conduction_band_bottom_eV": 0.49, "top_and_bottom_have_opposite_spins": true}, "structure": {"cell": {"a": 9.373, "b": 5.129, "c": 17.105, "beta": 103.19}, "sites": [["V", "4c", 0.0466, 0, 0.1831], ["V", "4c", 0.066, 0.4912, 0.6879], ["V", "4c", 0.189, 0.9889, 0.5627], ["V", "4c", 0.1915, 0.4892, 0.0643], ["O", "4c", 0.1163, 0.0726, 0.872], ["F", "2a", 0, 0.3806, 0], ["F", "2b", 0, 0.877, 0.5], ["F", "4c", 0.0171, 0.6753, 0.777], ["F", "4c", 0.03, 0.177, 0.2791], ["F", "4c", 0.1022, 0.3063, 0.5977], ["F", "4c", 0.1051, 0.7955, 0.0986], ["F", "4c", 0.1211, 0.6027, 0.3763], ["F", "4c", 0.1534, 0.2959, 0.1537], ["F", "4c", 0.1542, 0.81, 0.6545], ["F", "4c", 0.222, 0.1731, 0.4711], ["F", "4c", 0.2258, 0.678, 0.9736], ["F", "4c", 0.2475, 0.8919, 0.2468]], "relaxed_in": "r²SCAN+U (U = 1 eV on V)", "starting_structure": "a calculated one from the Materials Project"}, "ground_state": {"method": "r²SCAN+U", "program": "our DFT code", "energy_above_hull_meV_per_atom": 2, "magnetic_order": "ferrimagnetic", "kind_of_order_is_decided_in_this_method": false}, "notes_on_the_results": {"notes": ["The remaining notes are on the crystal's structure and ground state.", "The magnetic order is undecided, since the lowest states are too close to rank with confidence.", "The gap depends on the order: in r²SCAN+U and on the same k-points, another state, with opposed spins and no net moment, has a gap that is 0.18 eV wider.", "The electrons with a U may settle in several states, and this is the lowest that a search found in this cell."]}, "run_times": {"this_property": ["Our DFT code, r²SCAN+U single point with density of states (32 atoms, 7×7×7 k-mesh, 13×13×13 k-mesh for the density of states, spin-polarised): 28 min on 32 vCPUs (Intel Xeon)."]}}